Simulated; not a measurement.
{"material": "amorphous SnO₂", "defect": "interstitial Mg", "method": "These results are calculated by density functional theory, in the hybrid HSE06 unless a key names another functional. The film is modelled by 6 periodic cells, with no surface, which were chosen from 8 for a low energy and a wide gap. First the learned potential PET-MAD-S 1.6 quenched them from the melt at about 60 K/ps, with springs to keep hot anions from pairing. r²SCAN then aged each by keeping whichever of over 100 local disturbances lowered it, and r²SCAN+rVV10 relaxed it to zero stress. Plain r²SCAN then relaxed its atoms once more. Each site is a random hollow of a cell. The film only relaxes about the defect, and isn't melted or annealed with it, so an impurity that was there during growth may be bonded otherwise. The search can move the defect by a bond or more, and to another place at each charge. Our plane-wave PAW DFT code relaxed each charge at fixed volume and spin, first in r²SCAN (500 eV) from distorted starts and from the neighbouring charges' structures, and then in HSE06 (450 eV) from the best of those, at the k-point (¼, ¼, ¼), with Γ too for the band edges. Spin–orbit coupling and zero-point motion are left out. Charged cells have Kumagai and Oba's correction, and vertical levels that of Gake et al., both in our own code, with the film's dielectric constants from perturbation theory in r²SCAN, at Γ in one to three of its cells.", "known_error": "In our tests, mostly on vacancies, H and main-group guests in oxides and nitrides, a site's thermodynamic level in HSE06 moved by 0.05 eV in VASP at the same structures (root mean square), by 0.2 in a cell four times as large, and by 0.2 with 60% more starts, which moved a mean of six sites by 0.1. Most hardly moved, and a few by 1 eV or more. Those starts moved HSE06's vertical levels by 0.4 eV, and formation energies in both HSE06 and r²SCAN by 0.2, apart from two sites in Si₃N₄. Where we compared them, HSE06's gaps of such cells lay from about 1.5 eV under measured ones (SiO₂ and AlN) to about 1 over (Nb₂O₅), so whether a level near an edge is in a real film's gap isn't settled.", "check_against_measurements": "In HSE06, eleven vertical levels in amorphous oxides were 0.9 eV from measured absorption, photoemission and detrapping energies (root mean square), which misses our bar of 0.6, though an absorption also has the attraction that these leave out. The error in a change was 1.2 eV, against 2.1 for predicting none. HSE06's thermodynamic levels in two silicate glasses failed against redox potentials in melts: under 80% of pairs were in order, and changes were worse than predicting none. A melt compensates each charge and these cells don't, and the errors follow the defect's charge, by about 1 eV for each unit.", "definitions": "A level is the Fermi level at which two relaxed charges are equal in energy, whatever barrier lies between them. A vertical level keeps the atoms of its first charge, and has no attraction between electron and hole. Each method's edges are its own highest filled and lowest empty levels of the same cell with nothing added. They can be tail states, and they and the film's own traps can lie on the miscoordinated atoms that a fast quench leaves. U is the level at which a charge gains an electron less that at which it loses one. It is given only at sites where every carrier is on or beside the defect, and the spin on the Mg changes in both steps with no bond between anions made or broken, so its mean needn't be the difference of the mean levels. A carrier counts as spread if under about half of it lies in a sphere of 15 atoms' volume. So small a cell can't hold a shallow, hydrogen-like state. A state with no unpaired electron is spin-restricted. Each method has its own state of each charge, which is the lowest that it found, except that one with a spread carrier has to be 0.7 eV lower to count, and one with a carrier trapped elsewhere 0.5 eV. Charges that weren't tried can be lower, as the film itself can trap further carriers. A bond is any contact within 0.45 Å of the covalent radii's sum that no third atom bridges at over 80°. Formation energies have the Fermi level at the method's own valence edge, and exchange atoms with hcp Mg. They leave out what the glass itself gained, where undoing the defect shows a gain. If the Mg held all the change, its formal valence would be the charge. An atom's spin or share is that in its Voronoi cell.", "charges_tried": ["+2", "+1", "0"], "site": "2 of 6", "place_angstrom": [4.2, 10.17, 3.19], "the_host_cells_atoms_by_number_of_bonds_in_r2scan": {"O": {"2": 4, "3": 56, "4": 10}, "Sn": {"5": 3, "6": 23, "7": 9}}, "structure_before_relaxing_made_from_the_r2scan_host": {"lattice_angstrom": [[10.684, 0.079, 0.091], [0.08, 10.885, -0.534], [0.09, -0.547, 10.943]], "positions_angstrom": {"O1": [8.54, 5.95, 9.54], "O2": [9.64, 9.65, 10.54], "O3": [2.0, 9.59, 6.61], "O4": [3.53, 5.63, 8.74], "O5": [5.87, 1.41, 10.62], "O6": [6.85, 0.11, 1.26], "O7": [3.87, 0.98, 1.04], "O8": [8.91, 6.04, 1.43], "O9": [4.25, 3.49, 10.02], "O10": [4.95, 7.93, 4.09], "O11": [1.84, 1.67, 6.07], "O12": [7.99, 8.51, 0.15], "O13": [8.83, 10.23, 6.67], "O14": [2.06, 0.23, 3.37], "O15": [10.3, 2.63, 3.07], "O16": [9.16, 7.64, 7.23], "O17": [1.13, 5.46, -0.35], "O18": [10.37, 3.08, 8.44], "O19": [6.33, 6.54, 7.89], "O20": [7.32, 1.77, 6.34], "O21": [7.61, 7.57, 5.33], "O22": [5.47, 6.43, 10.62], "O23": [8.42, 0.75, 9.79], "O24": [5.09, 8.65, 7.17], "O25": [8.56, 5.65, 3.9], "O26": [0.25, 7.4, 5.25], "O27": [2.28, 2.73, 3.47], "O28": [2.45, 8.67, 4.12], "O29": [8.01, 2.98, 4.08], "O30": [2.71, 10.86, 9.08], "O31": [10.23, 0.19, 2.75], "O32": [5.16, 9.18, 9.87], "O33": [7.83, -0.03, 3.62], "O34": [2.99, 7.88, 9.74], "O35": [8.17, 4.74, 6.55], "O36": [3.17, 7.04, 6.53], "O37": [9.96, 8.47, 2.33], "O38": [4.56, 3.54, 1.83], "O39": [2.04, 3.08, 0.85], "O40": [3.33, 5.92, 1.43], "O41": [6.21, 5.95, 1.94], "O42": [7.56, 8.81, 8.74], "O43": [4.84, 2.38, 5.44], "O44": [2.49, 4.12, 6.51], "O45": [5.7, 3.92, 7.39], "O46": [1.6, 10.46, 0.39], "O47": [0.34, 8.66, 8.39], "O48": [0.48, 5.07, 2.32], "O49": [5.03, 0.73, 3.43], "O50": [10.56, 10.27, 4.71], "O51": [9.55, 3.29, 11.33], "O52": [2.69, 5.81, 3.93], "O53": [1.7, 7.96, 1.78], "O54": [6.39, -0.06, 8.2], "O55": [0.21, 0.35, 8.24], "O56": [5.79, 5.1, 4.61], "O57": [9.85, 1.99, 6.09], "O58": [2.15, 2.53, 8.98], "O59": [0.2, 1.68, 0.08], "O60": [10.86, 7.25, 10.48], "O61": [7.4, 2.97, 1.64], "O62": [6.3, 10.06, 5.16], "O63": [7.15, 8.34, 2.58], "O64": [0.75, 5.83, 7.62], "O65": [4.14, 1.62, 8.04], "O66": [10.81, 4.8, 5.43], "O67": [3.81, -0.05, 5.98], "O68": [7.86, 2.95, 8.66], "O69": [4.33, 9.07, 1.82], "O70": [6.73, 4.84, -0.43], "Sn71": [3.39, 7.47, 2.79], "Sn72": [6.72, -0.47, 10.16], "Sn73": [9.26, 6.26, 5.73], "Sn74": [3.28, 1.38, 4.55], "Sn75": [2.43, 4.4, 2.45], "Sn76": [11.27, 3.11, 10.31], "Sn77": [6.7, 6.65, 3.78], "Sn78": [5.98, 9.79, 3.19], "Sn79": [-0.05, 9.17, 6.4], "Sn80": [3.5, 9.87, 0.16], "Sn81": [9.11, 4.2, 2.53], "Sn82": [7.84, 2.51, 10.61], "Sn83": [1.68, 6.39, 9.24], "Sn84": [3.55, 2.18, -0.57], "Sn85": [7.34, 6.72, 0.41], "Sn86": [6.68, 3.61, 5.5], "Sn87": [8.7, 9.86, 1.45], "Sn88": [0.61, 3.25, 6.6], "Sn89": [1.08, 1.45, 1.98], "Sn90": [4.81, 7.34, 8.83], "Sn91": [10.78, 6.82, 1.3], "Sn92": [2.24, 0.61, 7.71], "Sn93": [4.94, 5.12, 0.56], "Sn94": [7.27, 4.88, 8.37], "Sn95": [0.85, 9.46, 3.05], "Sn96": [3.68, 8.76, 5.74], "Sn97": [0.62, 10.27, 9.58], "Sn98": [3.81, 3.76, 8.0], "Sn99": [8.89, 1.33, 7.81], "Sn100": [5.7, 1.81, 1.82], "Sn101": [1.74, 5.98, 5.78], "Sn102": [5.56, 0.88, 6.69], "Sn103": [9.27, 7.87, 9.33], "Sn104": [7.16, 8.94, 6.75], "Sn105": [9.19, 1.29, 4.32], "Mg106": [4.2, 10.17, 3.19]}}, "gap_in_hse06_ev": 2.18, "gap_in_r2scan_ev": 1.09, "levels": [{"charges": "+2/+1", "above_valence_edge_in_hse06_ev": null, "below_conduction_edge_in_hse06_ev": null, "notes_on_hse06": ["Here there is no value, as a carrier is spread over the cell at charge +1."]}, {"charges": "+1/0", "above_valence_edge_in_hse06_ev": null, "below_conduction_edge_in_hse06_ev": null, "notes_on_hse06": ["Here there is no value, as a carrier is spread over the cell at charge +1 and 0."]}], "states_in_hse06": [{"charge": "+2", "unpaired_electrons": 0, "lowest_of_the_charges_tried_at_fermi_levels": "throughout the gap", "formation_energy_in_r2scan_ev": -5.14, "correction_included_in_hse06_ev": 0.59, "bonds_of_the_added_Mg": "O at 1.90, O at 2.00, O at 2.04, O at 2.06, O at 2.08 Å", "unpaired_electrons_tried_in_either_method": [0], "starts": {"HSE06": 1, "r²SCAN": 6}, "largest_force_ev_per_angstrom": 0.025, "relaxed_positions_of_atoms_that_moved_over_0.15_angstrom": {"O3": [2.07, 9.95, 6.57], "O6": [7.06, 0.15, 1.2], "O7": [3.92, 0.88, 1.2], "O11": [1.51, 2.18, 6.44], "O14": [2.3, 1.18, 3.56], "O17": [1.18, 5.45, -0.21], "O18": [10.28, 3.23, 8.83], "O20": [7.14, 1.72, 6.23], "O26": [-0.03, 7.93, 5.03], "O27": [2.04, 3.79, 4.1], "O28": [2.42, 9.11, 3.88], "O30": [2.85, 10.93, 9.21], "O31": [10.44, 0.0, 2.78], "O33": [8.11, -0.08, 3.65], "O35": [8.54, 4.74, 6.67], "O36": [2.68, 7.28, 6.48], "O37": [9.67, 8.42, 2.29], "O38": [4.54, 3.36, 1.6], "O39": [1.97, 3.11, 1.13], "O43": [4.93, 2.33, 5.15], "O44": [3.23, 4.15, 6.29], "O45": [5.86, 4.0, 7.34], "O48": [0.24, 5.15, 2.34], "O49": [5.37, 0.46, 3.38], "O50": [10.64, 10.64, 4.75], "O51": [9.56, 3.17, 11.52], "O52": [2.57, 6.18, 3.84], "O53": [1.41, 7.82, 1.94], "O54": [6.42, 0.18, 8.2], "O57": [9.61, 2.05, 6.38], "O58": [2.22, 2.52, 9.28], "O62": [6.48, 9.96, 5.34], "O63": [6.98, 8.17, 2.52], "O64": [1.03, 5.35, 7.63], "O65": [4.0, 1.73, 7.67], "O66": [10.81, 5.08, 5.45], "O67": [3.92, -0.13, 5.62], "O69": [4.01, 9.18, 1.67], "Sn71": [3.29, 7.64, 2.66], "Sn73": [9.28, 6.45, 5.56], "Sn74": [2.95, 2.42, 5.06], "Sn75": [2.16, 4.69, 2.43], "Sn76": [11.28, 3.1, 10.49], "Sn77": [6.55, 6.59, 3.77], "Sn78": [6.48, 9.78, 3.42], "Sn79": [0.04, 9.49, 6.47], "Sn80": [3.48, 9.94, -0.1], "Sn84": [3.55, 2.31, -0.18], "Sn87": [8.84, 10.01, 1.29], "Sn88": [-0.16, 3.68, 6.91], "Sn91": [10.58, 6.83, 1.22], "Sn92": [2.1, 0.92, 7.92], "Sn95": [0.45, 9.09, 3.34], "Sn98": [4.02, 3.78, 8.05], "Sn99": [8.37, 1.17, 7.83], "Sn101": [2.05, 5.64, 5.69], "Sn102": [5.43, 0.77, 6.55], "Sn104": [7.16, 8.68, 6.82], "Sn105": [9.36, 1.3, 4.5], "Mg106": [3.6, 10.61, 3.07]}}, {"charge": "+1", "unpaired_electrons": 1, "carriers": "some spread over the cell", "bonds_of_the_added_Mg": "O at 1.89, O at 1.99, O at 2.03, O at 2.06, O at 2.08 Å", "atoms_with_most_spin": [{"atom": "Sn81", "spin": 0.03, "from_the_added_atom_angstrom": 6.8, "bonds": "O at 2.08, O at 2.11, O at 2.14, O at 2.19, O at 2.20, O at 2.21, O at 2.24 Å"}], "unpaired_electrons_tried_in_either_method": [1], "starts": {"HSE06": 2, "r²SCAN": 17}, "largest_force_ev_per_angstrom": 0.027, "relaxed_positions_of_atoms_that_moved_over_0.15_angstrom": {"O2": [9.75, 9.65, 10.38], "O3": [2.0, 9.94, 6.51], "O4": [3.61, 5.67, 8.6], "O6": [7.04, 0.16, 1.15], "O10": [4.84, 8.02, 4.03], "O11": [1.59, 2.21, 6.4], "O14": [2.33, 1.19, 3.51], "O16": [9.36, 7.59, 7.2], "O18": [10.31, 3.02, 8.68], "O24": [5.0, 8.48, 7.04], "O26": [-0.02, 7.9, 4.92], "O27": [2.07, 3.77, 4.07], "O28": [2.44, 9.11, 3.85], "O31": [10.45, 0.03, 2.76], "O33": [8.09, -0.07, 3.56], "O35": [8.59, 4.76, 6.68], "O36": [2.57, 7.31, 6.42], "O37": [9.7, 8.44, 2.21], "O38": [4.52, 3.39, 1.59], "O39": [1.97, 3.1, 1.07], "O43": [5.03, 2.33, 5.16], "O44": [3.3, 4.17, 6.23], "O45": [5.91, 4.0, 7.36], "O48": [0.28, 5.15, 2.3], "O49": [5.32, 0.48, 3.33], "O50": [10.59, 10.6, 4.73], "O51": [9.54, 3.19, 11.46], "O52": [2.69, 6.15, 3.79], "O53": [1.43, 7.82, 1.92], "O54": [6.22, -0.13, 8.16], "O57": [9.72, 2.12, 6.24], "O58": [2.2, 2.49, 9.24], "O62": [6.48, 10.04, 5.2], "O63": [7.04, 8.14, 2.52], "O64": [1.07, 5.28, 7.61], "O65": [4.04, 1.74, 7.71], "O66": [10.85, 5.13, 5.38], "O67": [3.9, -0.07, 5.66], "O69": [4.05, 9.21, 1.65], "Sn71": [3.32, 7.64, 2.62], "Sn73": [9.28, 6.48, 5.55], "Sn74": [3.03, 2.41, 5.02], "Sn75": [2.21, 4.66, 2.38], "Sn77": [6.55, 6.61, 3.82], "Sn78": [6.44, 9.79, 3.3], "Sn79": [-0.02, 9.34, 6.45], "Sn80": [3.5, 9.93, -0.12], "Sn84": [3.54, 2.32, -0.27], "Sn85": [7.27, 6.84, 0.5], "Sn87": [8.85, 10.02, 1.24], "Sn88": [-0.09, 3.72, 6.83], "Sn91": [10.6, 6.82, 1.18], "Sn92": [2.1, 0.91, 7.84], "Sn94": [7.43, 4.92, 8.39], "Sn95": [0.46, 9.1, 3.29], "Sn96": [3.54, 8.86, 5.69], "Sn98": [4.05, 3.79, 8.01], "Sn101": [2.09, 5.62, 5.62], "Sn102": [5.48, 0.81, 6.56], "Sn105": [9.38, 1.28, 4.42], "Mg106": [3.59, 10.6, 3.09]}}, {"charge": "0", "unpaired_electrons": 0, "carriers": "some spread over the cell", "bonds_of_the_added_Mg": "O at 1.89, O at 1.98, O at 2.03, O at 2.06, O at 2.08 Å", "unpaired_electrons_tried_in_either_method": [0, 2], "starts": {"HSE06": 1, "r²SCAN": 19}, "largest_force_ev_per_angstrom": 0.028, "relaxed_positions_of_atoms_that_moved_over_0.15_angstrom": {"O2": [9.74, 9.65, 10.38], "O3": [2.0, 9.93, 6.51], "O4": [3.62, 5.67, 8.59], "O6": [7.04, 0.18, 1.15], "O10": [4.85, 8.04, 4.02], "O11": [1.59, 2.21, 6.39], "O14": [2.32, 1.19, 3.5], "O16": [9.36, 7.59, 7.2], "O18": [10.3, 3.02, 8.67], "O19": [6.48, 6.59, 7.91], "O24": [5.0, 8.47, 7.04], "O26": [-0.02, 7.9, 4.91], "O27": [2.07, 3.77, 4.07], "O28": [2.44, 9.1, 3.85], "O31": [10.44, 0.03, 2.75], "O33": [8.08, -0.09, 3.57], "O35": [8.59, 4.76, 6.67], "O36": [2.57, 7.3, 6.41], "O37": [9.7, 8.43, 2.2], "O38": [4.49, 3.41, 1.61], "O39": [1.97, 3.09, 1.04], "O43": [5.04, 2.34, 5.16], "O44": [3.3, 4.17, 6.22], "O45": [5.91, 4.01, 7.36], "O47": [0.48, 8.65, 8.33], "O48": [0.31, 5.14, 2.29], "O49": [5.31, 0.48, 3.33], "O50": [10.59, 10.59, 4.73], "O51": [9.54, 3.19, 11.45], "O52": [2.72, 6.13, 3.77], "O53": [1.43, 7.82, 1.92], "O54": [6.21, -0.13, 8.17], "O57": [9.72, 2.11, 6.23], "O58": [2.2, 2.5, 9.22], "O62": [6.47, 10.04, 5.21], "O63": [7.05, 8.14, 2.51], "O64": [1.08, 5.28, 7.59], "O65": [4.05, 1.74, 7.71], "O66": [10.84, 5.13, 5.37], "O67": [3.9, -0.06, 5.66], "O69": [4.05, 9.21, 1.65], "Sn71": [3.32, 7.64, 2.61], "Sn73": [9.28, 6.48, 5.55], "Sn74": [3.04, 2.4, 5.01], "Sn75": [2.24, 4.65, 2.37], "Sn77": [6.55, 6.61, 3.82], "Sn78": [6.43, 9.77, 3.3], "Sn79": [-0.02, 9.34, 6.45], "Sn80": [3.5, 9.94, -0.13], "Sn84": [3.53, 2.32, -0.29], "Sn85": [7.28, 6.84, 0.51], "Sn87": [8.84, 10.02, 1.24], "Sn88": [-0.07, 3.71, 6.81], "Sn91": [10.62, 6.81, 1.18], "Sn92": [2.11, 0.91, 7.83], "Sn94": [7.43, 4.93, 8.39], "Sn95": [0.45, 9.1, 3.29], "Sn96": [3.54, 8.86, 5.68], "Sn98": [4.05, 3.8, 8.0], "Sn101": [2.09, 5.62, 5.6], "Sn102": [5.49, 0.82, 6.56], "Sn105": [9.38, 1.27, 4.41], "Mg106": [3.58, 10.6, 3.1]}}]}